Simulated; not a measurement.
{"formula": "Ce7IrBr12", "space_group": "R-3", "property": "magnetic ground state among collinear orders", "method": {"name": "r²SCAN+U (U = 1 eV on Ce)", "program": "dft", "known_error": "On oxides and halides of Ce and uranium we have tested it on only two measured magnets, which are too few to give its error. Its competing phases and elements may have used any of our builds. Put on one zero, their energies agreed within 0.13 meV per atom in nine of ten, but about one magnetic run in fifty ended in another state."}, "notes": ["The moments are spins alone, and a site's is that within a sphere whose radius is about 0.4 of its atom's shortest bond.", "A label such as Ce1 counts that element's sites, in the structure's order.", "The polarisation is averaged over about 0.1 eV.", "The electrons with a U may settle in several states, and this is the lowest that a search found in this cell. The moment on Ce is the spin alone, without the orbital moment, which opposes the spin and is usually larger."], "caution": "Some of these results are doubtful; see the notes after them.", "structure": {"cell": {"a": 15.318, "c": 11.007}, "sites": [["Ce", "3a", 0, 0, 0], ["Ce", "18f", 0.039, 0.1666, 0.3539], ["Ir", "3b", 0, 0, 0.5], ["Br", "18f", 0.0213, 0.5843, 0.1552], ["Br", "18f", 0.0422, 0.1715, 0.831]], "relaxed_in": "r²SCAN+U (U = 1 eV on Ce)", "starting_structure": "a calculated one from the Alexandria database"}, "values": {"magnetic_order": "ferrimagnetic", "kind_of_order_is_decided_in_this_method": false, "net_moment_μB_per_formula_unit": 3.98, "magnetisation_T": 0.062, "site_moments_μB": {"Ce1": 1.39, "Ce2": [1.06, -1.03], "Ir": -0.05}, "spin_polarisation_at_fermi_level_percent": 9}, "ground_state": {"method": "r²SCAN+U", "program": "dft", "energy_above_hull_meV_per_atom": 6}, "notes_on_the_results": {"notes": ["By their coarse meshes of k-points, the list's energies can be several meV off.", "The magnetic order is undecided, since the lowest states are too close to rank with confidence. One of them has a net moment of 5.9 μB per formula unit, and the values are for another. Spins are opposed in 2/3 of the Ce2–Ce2 pairs at 3.96 Å and in 2/3 at 4.01 Å. The pairs that Br bridges at over 140° are Ce–Br–Ce at 6.22 Å (178°), 2/3 opposed.", "This is the lowest state found from 21 collinear starts. The list's distances and energies, per Ce, are from rougher runs with fewer k-points, on the structure relaxed from parallel spins. With the two compared states relaxed and with the full k-points, this state lies 17.6 meV per Ce below parallel spins. The list leaves out further states, from −20 up.", "In its magnetic order, a distortion strains the crystal by up to 0.6% and shifts atoms by up to 0.04 Å, which is averaged out in the structure that is given.", "The majority spin has a gap of 0.23 eV, with the Fermi level within 0.05 eV of its lower edge.", "A further run with spin–orbit coupling didn't finish.", "The crystal comes out as a metal with its U, which suits insulators: a U favours moments, and an order of charges or orbitals that would open a gap can be missed."]}}